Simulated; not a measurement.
{"series": "Loss of a proton from Sc(III) with 1 × malonate, at a net charge of q", "what_changes": "the net charge q, by protons", "about": "These values are gathered from the members' own records, and the series may have further members that aren't given here. A pair of members is compared in the methods that have both. The methods disagree on it if two put it in opposite orders, each by more than any stated margin, and it's otherwise too close to tell if one is within that margin. Signs are counted likewise. A percentage is null where the mean size is within the margin. Agreement between methods doesn't show that they're right.", "quantities": [{"quantity": "pKa, with 12 outer waters", "methods_and_checks": ["Single points in def2-TZVPD and SMD water, with any CCSD(T) in a local approximation (DLPNO) and near its basis limit, on B3LYP-D4's structures and vibrations of the lowest forms that a learned potential proposed, at 25 °C. Any CCSD(T) has ωB97M-V's outer waters. All methods share their arrangements, which scatter by about 6 kJ/mol a solute, so small differences between members may be chance. Against 183 pKa values of complexes and oxoacids that were measured, or follow from measured constants, ωB97M-V's values with 12 outer waters were 1.6 powers of ten off on average (26% of their mean size), with a mean error of −0.3. The other methods' average misses were: PBE0-D3(BJ) 2.2, r²SCAN-D4 2.6, CCSD(T) 2.1 (on 81). Between like-charged cases that differ only in the ion or the ligand, the 1548 changes were off by 55% of their measured mean size, and 90% of the 1221 of a power of ten or more had the right sign. Within one oxidation state, the 563 changes were off by 80% of their measured mean size, and 85% of the 362 of a power of ten or more had the right sign. The check of ωB97M-V, whose marks were 2 powers of ten, 50% and 85%, was missed. "], "members": [{"member": "q = +2", "note": "[Sc(C₃H₃O₄)(H₂O)₅]²⁺ ⇌ [Sc(C₃H₂O₄)(H₂O)₄]⁺ + H₂O + H⁺.", "ωB97M-V": -2.5, "PBE0-D3(BJ)": -6.7, "r²SCAN-D4": -5.0, "CCSD(T)": -3.3}, {"member": "q = +1", "note": "[Sc(C₃H₂O₄)(H₂O)₄]⁺ + H₂O ⇌ [Sc(C₃H₂O₄)(OH)(H₂O)₄] + H⁺.", "ωB97M-V": 6.6, "PBE0-D3(BJ)": 9.2, "r²SCAN-D4": 5.8, "CCSD(T)": 8.3}], "agreement": {"margin": 0.5, "all methods": {"on_each_member's_sign": {"agree": 2, "disagree": 0}, "on_each_pair's_order": {"agree": 1, "disagree": 0}}, "PBE0-D3(BJ) against ωB97M-V": {"on_each_member's_sign": {"agree": 2, "disagree": 0}, "on_each_pair's_order": {"agree": 1, "disagree": 0}, "mean_difference": -0.8, "mean_absolute_difference_as_percent_of_the_mean_size": 74.7, "mean_absolute_difference_in_changes_between_members_as_percent_of_their_mean_size": 74.7}, "r²SCAN-D4 against ωB97M-V": {"on_each_member's_sign": {"agree": 2, "disagree": 0}, "on_each_pair's_order": {"agree": 1, "disagree": 0}, "mean_difference": -1.65, "mean_absolute_difference_as_percent_of_the_mean_size": 36.3, "mean_absolute_difference_in_changes_between_members_as_percent_of_their_mean_size": 18.7}, "CCSD(T) against ωB97M-V": {"on_each_member's_sign": {"agree": 2, "disagree": 0}, "on_each_pair's_order": {"agree": 1, "disagree": 0}, "mean_difference": 0.45, "mean_absolute_difference_as_percent_of_the_mean_size": 27.5, "mean_absolute_difference_in_changes_between_members_as_percent_of_their_mean_size": 27.5}}}, {"quantity": "pKa, with no outer waters", "methods_and_checks": ["Single points in def2-TZVPD and SMD water, with any CCSD(T) in a local approximation (DLPNO) and near its basis limit, on B3LYP-D4's structures and vibrations of the lowest forms that a learned potential proposed, at 25 °C. Each species' form was chosen by ωB97M-V, allowing for outer waters, and so needn't be its lowest without them, or in another method. Against 184 pKa values of complexes and oxoacids that were measured, or follow from measured constants, ωB97M-V's values with no outer waters were 3.7 powers of ten off on average (61% of their mean size), with a mean error of −1.6. The other methods' average misses were: PBE0-D3(BJ) 3.7, r²SCAN-D4 3.6, LC-ωPBE-D3(BJ) 3.8, CCSD(T) 4.3 (on 98). Between like-charged cases that differ only in the ion or the ligand, the 1583 changes were off by 91% of their measured mean size, and 87% of the 1256 of a power of ten or more had the right sign. Within one oxidation state, the 564 changes were off by 118% of their measured mean size, and 85% of the 363 of a power of ten or more had the right sign. The check of ωB97M-V, whose marks were 2 powers of ten, 50% and 85%, was missed. "], "members": [{"member": "q = +2", "note": "[Sc(C₃H₃O₄)(H₂O)₅]²⁺ ⇌ [Sc(C₃H₂O₄)(H₂O)₄]⁺ + H₂O + H⁺.", "ωB97M-V": -3.8, "PBE0-D3(BJ)": -2.9, "r²SCAN-D4": -2.1, "LC-ωPBE-D3(BJ)": -2.7, "CCSD(T)": -3.0}, {"member": "q = +1", "note": "[Sc(C₃H₂O₄)(H₂O)₄]⁺ + H₂O ⇌ [Sc(C₃H₂O₄)(OH)(H₂O)₄] + H⁺.", "ωB97M-V": 4.2, "PBE0-D3(BJ)": 7.8, "r²SCAN-D4": 4.7, "LC-ωPBE-D3(BJ)": 8.4, "CCSD(T)": 7.5}], "agreement": {"margin": 0.5, "all methods": {"on_each_member's_sign": {"agree": 2, "disagree": 0}, "on_each_pair's_order": {"agree": 1, "disagree": 0}}, "PBE0-D3(BJ) against ωB97M-V": {"on_each_member's_sign": {"agree": 2, "disagree": 0}, "on_each_pair's_order": {"agree": 1, "disagree": 0}, "mean_difference": 2.25, "mean_absolute_difference_as_percent_of_the_mean_size": 56.2, "mean_absolute_difference_in_changes_between_members_as_percent_of_their_mean_size": 33.8}, "r²SCAN-D4 against ωB97M-V": {"on_each_member's_sign": {"agree": 2, "disagree": 0}, "on_each_pair's_order": {"agree": 1, "disagree": 0}, "mean_difference": 1.1, "mean_absolute_difference_as_percent_of_the_mean_size": 27.5, "mean_absolute_difference_in_changes_between_members_as_percent_of_their_mean_size": 15.0}, "LC-ωPBE-D3(BJ) against ωB97M-V": {"on_each_member's_sign": {"agree": 2, "disagree": 0}, "on_each_pair's_order": {"agree": 1, "disagree": 0}, "mean_difference": 2.65, "mean_absolute_difference_as_percent_of_the_mean_size": 66.2, "mean_absolute_difference_in_changes_between_members_as_percent_of_their_mean_size": 38.8}, "CCSD(T) against ωB97M-V": {"on_each_member's_sign": {"agree": 2, "disagree": 0}, "on_each_pair's_order": {"agree": 1, "disagree": 0}, "mean_difference": 2.05, "mean_absolute_difference_as_percent_of_the_mean_size": 51.2, "mean_absolute_difference_in_changes_between_members_as_percent_of_their_mean_size": 31.2}}}]}